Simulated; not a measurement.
{"formula": "BaCoNiGe2", "space_group": "I-4m2", "property": "altermagnetism and spin splitting", "method": {"name": "r²SCAN", "program": "dft", "known_error": "Its classing of a given order agreed with a second analysis for all 137 antiferromagnets in our tests, so it is as sure as the calculated order and structure."}, "notes": ["In the calculated order, spins are opposed in all of the Co–Co pairs at 4.14 Å and in none at 5.85 Å. The real crystal's pattern can be another.", "The remaining notes are on the crystal's structure and ground state.", "r²SCAN puts the magnetic metals Cr, Fe and Co too low in energy beside many of their compounds, so one that has been made can seem unstable, most of all where that element is among its competing phases.", "r²SCAN can give a metal moments that are too large, or that the real one lacks, and can choose the wrong order."], "structure": {"cell": {"a": 4.138, "c": 11.841}, "sites": [["Ba", "2a", 0, 0, 0], ["Co", "2c", 0, 0.5, 0.25], ["Ni", "2d", 0, 0.5, 0.75], ["Ge", "4e", 0, 0, 0.3419]], "relaxed_in": "r²SCAN", "starting_structure": "a calculated one from the Alexandria database"}, "values": {"is_altermagnet": false, "largest_spin_moment_within_a_sphere_μB": 1.42}, "ground_state": {"method": "r²SCAN", "program": "dft", "energy_above_hull_meV_per_atom": 30, "magnetic_order": "antiferromagnetic"}, "notes_on_the_results": {"notes": ["It isn't an altermagnet, since a translation takes one spin's atoms to the other's, which makes the two spins' bands the same at every k-point. None of the orders that were searched is one."]}}